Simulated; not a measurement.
{"formula": "ScZrCuGa", "space_group": "F-43m", "property": "optical response and colour of a metal", "method": {"name": "r²SCAN", "program": "dft", "known_error": "In our tests on 21 metals, its reflectance near 633 nm missed the measured one by 4 percentage points in the median, but by 19 to 28 in copper, TiN and AuAl₂, and in an earlier test by 38 in VN."}, "notes": ["The spectrum is that of independent particles, without local fields or spin–orbit coupling. The free electrons' damping isn't calculated, but taken as 0.1 eV. The transitions between bands are smeared by 0.1 eV, and their lifetimes, which would smooth peaks and dips, are left out.", "A reflectance is a flat surface's at normal incidence, and the colour is that of its mirror reflection in daylight. They and ε are means over polarisations. The film is free-standing and has that mean ε, and the sunlight is AM1.5G. The sphere is far smaller than the wavelength, and a value for a range is a mean over photon energy. The dip is the lowest clear local minimum from 390 to 750 nm, and its place is only rough.", "r²SCAN puts the filled d bands of Cu too high, so any transitions from them begin too low, in a true metal by some tenths of an eV. These are the figures of the magnetic order that is given, and can change much with that order. The plasma energy and colour can be far off if the moments are false.", "The lowest plasmon is taken as the first energy at which ε₁ rises through zero with an ε₂ under 2, or under 5 if that zero is sharp. The strongest peak of energy loss can lie far higher. Over 8 eV ε₁ often grazes zero, so the plasmon can be many eV wide, and another zero could have counted. Its energy hasn't been tested against measurement.", "The remaining notes are on the crystal's structure and ground state.", "r²SCAN can give a metal moments that are too large, or that the real one lacks, and can choose the wrong order."], "values": {"unscreened_plasma_energy_of_free_electrons_eV": 2.66, "lowest_plasmon_eV": 14.32, "interband_onset_eV": null, "reflectance_percent": {"450 nm": 45, "550 nm": 45, "633 nm": 51, "650 nm": 52}, "permittivity_at_633_nm": {"ε1": -0.33, "ε2": 17}, "dip_in_reflectance": {"wavelength_nm": 400, "reflectance_percent": 39}, "interband_ε2": {"0.5 eV": 50, "0.75 eV": 52, "1 eV": 33, "1.25 eV": 28, "1.5 eV": 23, "2 eV": 16, "3 eV": 11, "5 eV": 9.9}, "plasmonic_quality_−ε1/ε2_at_633_nm": 0.02, "colour_CIELAB": {"L*": 74, "a*": 3, "b*": 2, "C*": 3}, "sunlight_absorbed_by_an_opaque_piece_percent": 47, "daylight_through_a_10_nm_film_percent": 30, "absorption_of_a_small_sphere_in_water_um2_per_um3": {"400 to 700 nm": 17, "700 to 1350 nm": 5.5}, "mean_interband_ε2_from_800_to_2500_nm": 37}, "structure": {"cell": {"a": 6.6}, "sites": [["Sc", "4a", 0, 0, 0], ["Zr", "4b", 0.5, 0.5, 0.5], ["Cu", "4c", 0.25, 0.25, 0.25], ["Ga", "4d", 0.75, 0.75, 0.75]], "relaxed_in": "r²SCAN", "starting_structure": "a calculated one from the Alexandria database"}, "ground_state": {"method": "r²SCAN", "program": "dft", "energy_above_hull_meV_per_atom": 87, "magnetic_order": "ferromagnetic"}, "notes_on_the_results": {"notes": ["The mean ε₁ first rises through zero at 0.31 eV, but with an ε₂ of 45 that is too damped to count as a plasmon. The lowest zero that is sharp, or has little loss, is the plasmon at 14.32 eV.", "Up to 8 eV, the mean ε₂ of the transitions between bands has local peaks of 56 at 0.6 eV and 14 at 3.5 eV. It is already over 1 at 0.3 eV, the lowest energy that is looked at, so no onset is given. A clear window, in which it stays under 1 just above the plasmon, is looked for only where the plasmon lies under 5 eV.", "The absorption of a small sphere of it in water has no strong, clear peak between 0.5 and 5 eV, but rises to 54 μm² per μm³ by 5 eV. The sphere's plasmon needs ε₁ near −3.5 and a small ε₂."]}, "run_times": {"this_property": ["r²SCAN single point with independent-particle optics (4 atoms, 14×14×14 k-mesh, 61 bands, k·p interpolation between the k-points, spin-polarised): 94 s on 4 vCPUs (Intel Xeon)."]}}